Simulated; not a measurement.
{"formula": "MnSb2O6Se", "space_group": "C2/c", "property": "Bader charges", "method": {"name": "r²SCAN+U (U = 1.7 eV on Mn), with Bader's analysis of the density", "program": "our DFT code", "known_error": "In our tests on over 100 crystals, our DFT code's and VASP's mean charges of an element differed by 0.01 e in the median, and by about 0.3 e at most, in perchlorates, where our DFT code's match a calculation with all the electrons."}, "notes": ["Sites are numbered by element in the order of the structure's list, and are given only where an element's atoms differ by 0.05 e or more.", "A Bader charge is not an oxidation state: in a salt it's usually smaller, and in an alloy it also counts how the atoms share the space.", "Our own script averages the atoms' charges, and gives any maximum of the density on a bond between two like atoms of a non-metal or metalloid to those atoms.", "The values leave out spin–orbit coupling.", "The remaining notes are on the crystal's structure and ground state.", "In our tests on oxides, the gap in r²SCAN with a U missed measured ones by 0.5 eV on average, and was about as often too wide as too narrow.", "r²SCAN+U can choose the wrong magnetic order, or give one to a crystal that really has none."], "values": {"mean_charges_e": {"Mn": 1.56, "Sb": 1.94, "O": -1.24, "Se": 1.99}, "charges_of_unlike_sites_e": {"O1": -1.24, "O2": -1.17, "O3": -1.31}, "mean_basin_volumes_Å3": {"Mn": 11.1, "Sb": 20.1, "O": 14.1, "Se": 15.1}}, "structure": {"cell": {"a": 9.287, "b": 5.969, "c": 11.219, "beta": 103.62}, "sites": [["Mn", "4c", 0.25, 0.25, 0], ["Sb", "8f", 0.1182, 0.2223, 0.5728], ["O", "8f", 0.0607, 0.1494, 0.0775], ["O", "8f", 0.1423, 0.021, 0.8093], ["O", "8f", 0.194, 0.428, 0.4457], ["Se", "4e", 0, 0.1517, 0.25]], "relaxed_in": "r²SCAN+U (U = 1.7 eV on Mn)", "starting_structure": "a calculated one from the Open Quantum Materials Database"}, "ground_state": {"method": "r²SCAN+U", "program": "our DFT code", "energy_above_hull_meV_per_atom": 284, "magnetic_order": "antiferromagnetic"}, "run_times": {"this_property": ["Our DFT code, r²SCAN+U single point with Bader charges (40 atoms, 72 k-points, spin-polarised): 2.3 min on 16 vCPUs (AMD EPYC)."]}}